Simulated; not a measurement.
{"what": "Modifying a surface, as before an etch: added O, on bare Ge(111), with adatoms and rest atoms (2×2)", "coverage": "1 O atom in the cell, which is 0.6 per nm², or 1/12 for each (1×1) cell of the unreconstructed face", "series": "The coverage changes, through 1, 3, 6, 12, 18, 24 and 36 in the cell.", "method": "Plane-wave PAW DFT in our DFT code, with a smooth cutoff centred on 570 eV, a Γ-centred 3×3 mesh, a dipole correction, and Gaussian smearing of 0.02 eV, extrapolated to zero. Slabs and gases were relaxed in r²SCAN+rVV10. RPBE, rev-vdW-DF2 and HSE06 are single points on the r²SCAN+rVV10 structures and lattice, and of those only rev-vdW-DF2 has dispersion. The cell keeps the untreated lattice, so a modified layer can be strained. Energies have no zero-point, thermal or spin–orbit terms, and none is a barrier. Each slab's energy had a search for lower electronic states, spin-polarised ones included (a lighter one in HSE06). Each gas is the lowest of a few shapes, in each functional's own lowest spin, which needn't be the measured ground state.", "starting_surface": "Ge₇₅H₁₂, over 166.3 Å². The slab was cut from the bulk crystal, with 3 bilayers, adatoms on T4 sites and an H-capped back. The lowest bilayer and its H are held. The (2×2) pattern is a model of the real face's larger c(2×8) reconstruction.", "search": "Basin hopping with short anneals, on the learned potentials PET-MAD-XS and PET-MAD-S (1.6), which have no spin, tried 5,173 structures, with the added atoms on the surface, in its bonds and beneath it. The surface's own atoms could move, but none was added or lost. A structure didn't count if a molecule had come off, if two like added atoms had bonded, if one lay among the held atoms, or if it stood over 6 Å above the starting top. DFT calculated 13 of them and relaxed 9, with PET-MAD-S choosing the optimiser's steps. The lowest in this cell needn't be the real surface's form, nor one that it can reach.", "known_errors": "This kind's check against measurements passed for structures, and missed for energies and levels. In r²SCAN+rVV10, 25 bond lengths of adatoms on metals, Si and Ge were off by a mean 1.3% (0.03 Å), and the commonest site was right in all 30 layers, though for I on Ni(100) the lowest structure was a rebuilt one, and not the measured overlayer. It overbound H, O, Cl and I on metals by a mean 12% of the bond to the free atom (0.41 eV in 14 cases, against a mark of 8%), and by 28% in the four with a halogen. On those 14, rev-vdW-DF2 erred by 12% and RPBE by 5%. They take the lowest calculated coverage, which can be below the measured one. In r²SCAN+rVV10, eight changes of a work function, ionisation energy or electron affinity were off by a mean 38% (0.51 eV, against a mark of 25%), and 11 of 12 measured signs were right. The largest error was 87% (2.6 eV), for O on diamond, where the search found a rebuilt layer that the real surface needn't have. No binding energy was checked on a semiconductor. Against nine measured enthalpies of reactions among main-group gases, the bare electronic energies were off by a mean 2% (0.16 eV) in r²SCAN+rVV10, 8% in RPBE, 5% in rev-vdW-DF2 and 2% in HSE06. Against four of tungsten's fluorides, which also lack spin–orbit coupling, r²SCAN+rVV10 overbound by a mean 7% (0.9 eV). Removal energies haven't been checked against measurements, and aren't etch rates. They can jump by several eV between coverages, with how well the hole heals. Of about 1,600 whose remaining atoms another calculation also reached, a fifth were over 10% lower with the rest in its lowest known form. RPBE's removal energies can be far below the others'. In one test each on Si, TiN and HfO₂, relaxing the slabs in RPBE at its own volume raised them by 1, 5 and 19% (up to 0.65 eV), which closed under a fifth of that difference. A second search, twice as hard and from another seed, ended over 0.05 eV a cell above or below the first in 3 of 78 plain overlayers, and in 33 of 76 rebuilt layers. Those 33 differed by a median 3% of the mean reaction energy (0.04 eV), and four by over 10%. On the same structures and one k-point, VASP differed from our DFT code by a mean 0.7% in both 173 reaction energies (0.01 eV) and 100 removal energies (0.03 eV). Lower structures can still have been missed. A rebuilt layer's shift of levels depends on the structure that its search ended in, which all the methods share. In 76 such layers a second search moved it by a mean 22% (0.24 eV) in r²SCAN+rVV10, and by up to 2 eV, with a change of sign. It moved 78 plain overlayers' shifts by a mean 4%, and seven of those by 0.05 to 0.5 eV.", "lowest_structure_in_r²SCAN+rVV10": "Back bonds broken in the cell: 1. Added atoms that lie beneath a neighbour: 0.", "reaction_energies_eV (negative is downhill)": [{"reaction": "1/2 O₂(g) → O(surface)", "mean_from_the_starting_surface": {"r²SCAN+rVV10": -2.64, "RPBE": -2.21, "rev-vdW-DF2": -2.54, "HSE06": -2.48}, "methods_on_its_sign": "they agree"}, {"reaction": "O(g) → O(surface)", "mean_from_the_starting_surface": {"r²SCAN+rVV10": -5.48, "RPBE": -5.1, "rev-vdW-DF2": -5.62, "HSE06": -5.19}, "methods_on_its_sign": "they agree"}, {"reaction": "H₂O(g) → O(surface) + H₂(g)", "mean_from_the_starting_surface": {"r²SCAN+rVV10": -0.16, "RPBE": 0.15, "rev-vdW-DF2": -0.12, "HSE06": 0.14}, "methods_on_its_sign": "they disagree, though the two with dispersion agree"}], "taking_off_an_atom": {"about": "The energy to take one atom of the surface into the gas, alone or with ligands from within 5 Å. PET-MAD-S ranked up to 12 unlike atoms that have enough within that reach, mostly with only their own and the nearest others, and DFT relaxed what the easiest of those left behind. That had no further search, so each value is an upper bound on its reaction's energy in this cell. A lone atom was taken from a modified site. Bonds and moves are net changes, since a like atom can drop into the hole. Only these products were tried.", "from_this_surface": [{"leaves_as": "Ge(g)", "its_unpaired_electrons_in_r²SCAN+rVV10": 2, "energy_eV": {"r²SCAN+rVV10": 5.71, "RPBE": 4.77, "rev-vdW-DF2": 5.36, "HSE06": 5.43}, "methods_on_the_sign": "they agree", "bonds_cut": {"Ge–Ge": 3, "Ge–O": 1}, "atoms_tried": 2, "largest_move_of_the_rest_Å": 0.9, "doubts": ["Some of these results are doubtful; see the notes after them."], "notes_on_the_results": {"doubts": ["It has little or no gap in r²SCAN+rVV10, and the mesh was chosen for a slab with one."]}}, {"leaves_as": "GeO(g)", "its_unpaired_electrons_in_r²SCAN+rVV10": 0, "energy_eV": {"r²SCAN+rVV10": 3.05, "RPBE": 1.97, "rev-vdW-DF2": 2.48, "HSE06": 2.74}, "methods_on_the_sign": "they agree", "bonds_cut": {"Ge–Ge": 3, "Ge–O": 1}, "its_ligands": "It had 1 of its 1 ligand already.", "atoms_tried": 7, "largest_move_of_the_rest_Å": 0.59, "doubts": ["Some of these results are doubtful; see the notes after them."], "notes_on_the_results": {"doubts": ["It has little or no gap in r²SCAN+rVV10, and the mesh was chosen for a slab with one."]}}], "from_the_starting_surface": [{"leaves_as": "Ge(g)", "its_unpaired_electrons_in_r²SCAN+rVV10": 2, "energy_eV": {"r²SCAN+rVV10": 4.41, "RPBE": 3.93, "rev-vdW-DF2": 4.42, "HSE06": 4.14}, "methods_on_the_sign": "they agree", "bonds_cut": {"Ge–Ge": 4}, "atoms_tried": 5, "largest_move_of_the_rest_Å": 0.51}]}, "the_modified_layer": {"about": "All in r²SCAN+rVV10, as means over each group. For the surface's own atoms, two numbers are the values before and after the modification. Bonds are judged by distance. A back bond joins two of the starting surface's atoms, other than H and terminal groups, and counts as broken once it's 25% longer or another atom has gone into it. ICOHP (more negative for a stronger covalent bond, and not a bond energy) and the bond order ICOBI come from our DFT code's own, still provisional projection, and compare only between bonds of the same elements. Bader's charges are left out where their basins are in doubt. Löwdin's depend on the projection, and show only trends.", "added_atoms": [{"atoms": "1 O, bonded to 2 Ge", "height_over_those_Å": 0.85, "Bader_charge_e": -1.23, "Löwdin_charge_e": -0.71, "O–Ge": {"length_Å": 1.821, "ICOHP_eV": -6.8, "ICOBI": 0.8}}], "lowest_and_highest_added_atom_over_the_starting_top_Å": [0.2, 0.2], "mean_distance_to_the_nearest_like_added_atom_Å": {"O": 13.86}, "the_surface's_atoms": [{"atoms": "2 Ge, bonded to 1 O of the added atoms", "rise_Å": 0.06, "Bader_charge_e": [0.04, 0.68], "change_of_Löwdin_charge_e": 0.45, "back_bonds_an_atom": {"before": 4.0, "kept": 3.0, "broken": 1.0}, "kept_back_bonds": {"to": "Ge", "length_Å": [2.558, 2.573], "ICOHP_eV": [-3.96, -3.94], "ICOBI": [0.741, 0.699]}}], "broken_back_bonds_in_the_cell": 1}, "levels_eV": {"about": "The edges are the highest filled and lowest empty levels on the mesh, from the vacuum over the top face. The whole slab's are often states of its untreated back, so the upper half's take only levels with a third or more of their weight above about the starting slab's middle, and can jump by 1 eV or more as a level crosses that share. They are a thin slab's, which may be surface states, and aren't the bulk's ionisation energy or electron affinity.", "edges": {"r²SCAN+rVV10": {"before": {"whole_slab": [-4.66, -4.32], "upper_half": [-4.66, -4.32]}, "after": {"whole_slab": [-4.71, -4.38], "upper_half": [-4.71, -4.38]}}, "HSE06": {"before": {"whole_slab": [-4.73, -4.1], "upper_half": [-4.73, -4.1]}, "after": {"whole_slab": [-4.78, -4.17], "upper_half": [-4.78, -4.17]}}}, "rise_of_the_vacuum_level_over_the_held_atoms'_potential": {"r²SCAN+rVV10": 0.05, "RPBE": 0.05, "rev-vdW-DF2": 0.06, "HSE06": 0.05}}, "other_structures": {"others_that_r²SCAN+rVV10_relaxed_to_within_0.01_to_0.2_eV_a_cell": 2, "some_with_other_sites_or_bonds (which needn't be the next lowest)": [{"r²SCAN+rVV10_energy_above_this_one_eV_a_cell": 0.14, "added_atoms": "1 O bonded to 2 Ge. Broken bonds of the surface's own: 6. New ones: 4."}, {"r²SCAN+rVV10_energy_above_this_one_eV_a_cell": 0.18, "added_atoms": "1 O bonded to 2 Ge. Broken bonds of the surface's own: 2."}, {"r²SCAN+rVV10_energy_above_this_one_eV_a_cell": 1.46, "added_atoms": "1 O bonded to 1 Ge. Broken bonds of the surface's own: 0."}]}, "structure": {"about": "Relaxed in r²SCAN+rVV10, in Cartesian Å, and without its 60 deepest atoms.", "cell": [[13.856, 0.0, 0.0], [-6.928, 12.0, 0.0], [0.0, 0.0, 30.0]], "added": ["O 3.03 6.76 12.40"], "others": ["Ge 2.13 8.32 12.33", "Ge -4.59 11.97 12.20", "Ge 9.25 3.96 12.20", "Ge 0.03 3.97 11.50", "Ge 6.95 7.96 11.50", "Ge 0.03 11.96 11.47", "Ge 10.35 5.88 10.77", "Ge -6.79 11.98 10.77", "Ge 3.45 6.03 10.77", "Ge 10.38 2.06 10.77", "Ge -3.50 10.05 10.76", "Ge 3.44 1.86 10.76", "Ge 7.07 3.95 10.76", "Ge 3.47 9.93 10.73", "Ge 0.06 7.96 10.73", "Ge 2.18 3.94 10.24", "Ge 5.89 6.09 10.24", "Ge -1.04 2.12 10.23", "Ge 9.08 7.96 10.23", "Ge -1.07 5.80 10.23", "Ge 5.91 9.83 10.23", "Ge 5.88 1.82 10.23", "Ge -1.07 10.12 10.21", "Ge 2.17 11.99 10.21", "Ge 2.34 7.95 9.67", "Ge -4.59 11.95 9.62", "Ge 9.28 3.96 9.62"]}, "run_times": ["r²SCAN+rVV10 relaxation of the starting surface in our DFT code, with other functionals' single points (87 atoms): 3,707 s on 16 vCPUs (Intel Xeon Platinum 8375C).", "r²SCAN+rVV10 relaxations of a gas in our DFT code, with other functionals' single points, 6 runs (1 to 3 atoms): 29 to 800 s each on 8 vCPUs (AMD EPYC).", "relaxations with the treatment undone, on the learned potential PET-MAD-S (1.6): 28 s on 16 vCPUs (AMD EPYC 9755).", "r²SCAN+rVV10 relaxations of the surfaces that products leave behind, in our DFT code, with other functionals' single points, 2 runs (86 to 87 atoms): 8,652 to 8,936 s each on 32 vCPUs (AMD EPYC 9755).", "HSE06 single points in our DFT code, from r²SCAN+rVV10's states, 2 runs (87 to 88 atoms): 128 to 209 s each on one H100.", "basin hopping on the learned potentials PET-MAD-XS and PET-MAD-S (1.6), 2 runs (88 atoms): 647 to 951 s each on 16 vCPUs (AMD EPYC, Intel Xeon).", "r²SCAN+rVV10 relaxations of a coverage's candidates in our DFT code, with other functionals' single points (88 atoms): 11,799 s on 32 vCPUs (Intel Xeon Platinum 8488C)."]}